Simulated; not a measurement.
{"formula": "Cd3ZnTe4", "space_group": "P-43m", "property": "effective masses", "method": {"name": "r²SCAN+rVV10 without spin–orbit coupling or phonons, as the bare bands' conductivity masses, averaged over each edge's carriers at 300 K", "program": "The DFT code and BoltzTraP2 26.3.1", "known_error": "In our tests against HSE06 with spin–orbit coupling, r²SCAN's mean masses were 8% off for the electrons of 12 semiconductors and 13% off for the holes of nine, which were mostly too light."}, "notes": ["The distance to the next band is the least at one k-point, among the states within 0.1 eV of the edge.", "Spin–orbit coupling on its heavy atoms can change the masses markedly.", "Spin–orbit coupling splits a degenerate valence top, and in our tests on nine cubic crystals made the holes' density-of-states mass 1.8 times lighter.", "The remaining notes are on the crystal's structure and ground state.", "The gap in r²SCAN+rVV10 is typically 20 to 30% too narrow, by our tests.", "With spin–orbit coupling a gap in r²SCAN+rVV10 is usually too narrow, so it needn't be nearer the real one than the gap without."], "values": {"electron_mass_mₑ": 0.11, "electron_density_of_states_mass_mₑ": 0.1, "effective_density_of_conduction_states_at_300_K_per_cm3": 7.9e+17, "conduction_bottom_at": "Γ", "distance_to_the_next_conduction_band_eV": 1.37, "hole_mass_mₑ": 0.6, "hole_density_of_states_mass_mₑ": 1.8, "effective_density_of_valence_states_at_300_K_per_cm3": 6.1e+19, "valence_top_at": "Γ", "distance_to_the_next_valence_band_eV": 0.0}, "structure": {"cell": {"a": 6.406}, "sites": [["Cd", "3c", 0, 0.5, 0.5], ["Zn", "1a", 0, 0, 0], ["Te", "4e", 0.2393, 0.2393, 0.2393]], "relaxed_in": "r²SCAN+rVV10", "starting_structure": "a calculated one from the Alexandria database"}, "ground_state": {"method": "r²SCAN+rVV10", "program": "dft", "energy_above_hull_meV_per_atom": 8, "magnetic_order": "none"}, "notes_on_the_results": {"notes": ["Three bands meet at the valence top."]}, "run_times": {"this_property": ["r²SCAN+rVV10 single point with band energies (8 atoms, 32 k-points, bands at 19 k-points): 7 s on 4 vCPUs (AMD EPYC).", "r²SCAN+rVV10 single point with band energies, 5 runs (8 atoms, 32 k-points): from 10 s (bands at 81 k-points) to 16 s (bands at 320 k-points) on 16 vCPUs (AMD EPYC), summing to 61 s.", "BoltzTraP2, band interpolation and Boltzmann transport (8 atoms, 4 bands, 453 irreducible k-points): 13 s on 4 vCPUs (AMD EPYC).", "Together these used 18 vCPU-minutes."]}}